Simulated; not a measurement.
{"property": "XPS core-level shifts at a defect", "host": "β-Ga₂O₃", "formula": "Ga2O3", "space_group": "C2/m", "defect": "S on a site of O next to a vacancy of Ga", "symbol": "S_O–v_Ga(-3)", "charge": -3, "series": ["Core-level shifts of S in β-Ga₂O₃", "Core-level shifts of the host's atoms around a guest on a site of O next to a vacancy of Ga in β-Ga₂O₃"], "method": "Every value is calculated by DFT, and not measured, in the plane-wave PAW program VASP 6.6.1. The cell has 170 sites, on a lattice from r²SCAN in our DFT code, with one mean-value k-point, a cutoff of 410 eV, a finer grid for the density than usual and the PAW files Ga_d_GW, O and S_GW. The start is the lowest state of this charge in an earlier search of many sites, shapes and spins, in r²SCAN and HSE06. Its relaxation is in the meta-GGA r²SCAN, as a closed shell. That state's bonds, charges and core levels are used to choose at most three atoms, within 5.5 Å of the defect. On that structure, r²SCAN, the screened hybrid HSE06 and the GGA PBEsol give each one's binding energy as the difference of two total energies (ΔSCF), without and with a whole core hole. Its electron leaves the cell, the valence electrons relax, and the atoms and the other core electrons are held. The hole has no spin, and there is no spin–orbit coupling. Such an energy holds a constant of the PAW file, so only its shift is given, from a reference in the same supercell. Our own code aligns each cell with the perfect one by its far atoms' core levels, and takes out the potential of a charged defect's images, as Kumagai and Oba's point charges (Phys. Rev. B 89, 195205) in the crystal's calculated static permittivity. Bader charges are from critic2, with the smooth valence density summed in the whole density's basins, so they can differ from all-electron ones. The warm-ups start from neutral atoms' density, which in a charged cell draws a harmless warning from VASP's mixer (BRMIX).", "definitions": "A positive shift is to a higher binding energy. It's that between two peaks of one sample, with one Fermi level, in the limit of few defects. A defect that moves the Fermi level also moves all the peaks together, which isn't counted. A charged defect's own potential is counted, with no screening by free carriers or by a nearby defect of the other sign. The initial-state part is from the Kohn–Sham core level in the ground state, and the screening part is the rest, which is negative where the electrons screen the hole better than at the reference. The final state is the one that an SCF with a closed shell reached, and there are no satellites, widths or intensities. Few atoms lie beside a dilute defect, so a shift doesn't show that its peak could be seen. A small v is a vacancy.", "lab_check": "This method missed its lab check, whose mark was a mean miss of 25%. On 36 shifts of a host's atom with one or two known bonds changed, r²SCAN's mean miss was 0.63 eV, or 56% of the measured shifts' mean size (59% in HSE06 and 52% in PBEsol). Of the 34 that were measured at 0.3 eV or more, it gave 33 the right sign and 1 almost no shift, but it gave the smaller shift of Si–H in silicon the wrong sign. All are lines of O, C, Si, Ge or As, so no metal's line was checked, and none was measured at a lone defect in a bulk crystal. They are of the same bond at a surface, at an interface or in a film, where its strain, screening and charge differ. Our shift was too large in 13 of the 14 where our defect was charged (mostly O–H), and too small in 15 of the 22 where it was neutral. On 6 shifts between two forms of a guest, mostly in heavily doped or implanted samples, r²SCAN's mean miss was 2.55 eV (89%), with every sign right. Most of that miss is from two shifts in SiO₂ between forms of opposite charge, which it made about 2.5 times too large.", "known_error": "In our tests in r²SCAN, a cell about twice as large moved 35 shifts at 16 charged defects by a mean 0.02 eV (1.5% of their mean size) and at most 0.08, and 12 shifts at 6 neutral ones by a mean 0.04 eV (6%) and at most 0.15, at a deep defect in silicon. A cutoff of 600 eV with harder PAW files for the light elements moved 20 shifts by a mean 0.01 eV (0.7%). Like atoms' core levels in the perfect cells differ by up to 0.04 eV, and mostly by under 0.01, so a shift of under 0.1 eV means little. Searching 61 defects again, with three times the random moves, found a lower state at 7 of their 183 stable charges (4%).", "notes": ["In our tests on a few gas molecules, the frozen core of this PAW file for S made S 2p shifts about 6% larger than all-electron ΔSCF's in PySCF."], "lines": [{"line": "S 2p", "atom": "S3", "which": "the defect's own S", "neighbours_in_r²SCAN": "2 Ga at 2.23 Å and 1 O at 2.88 Å", "Bader_charge_in_r²SCAN_e": -0.98, "against": "the line of S_O(0) in the same crystal", "shift_eV": {"r²SCAN": -2.0, "HSE06": -2.02, "PBEsol": -1.9}, "agreement_between_methods": "The three methods agree on the sign. They span 0.12 eV, or 6% of their mean size.", "parts_in_r²SCAN_eV": {"initial_state": -1.9, "screening": -0.1}, "alignment_and_images_included_in_r²SCAN_eV": -0.86, "reference_sites_in_r²SCAN": [{"neighbours": "3 Ga at 2.18 to 2.28 Å", "Bader_charge_e": -0.97}]}, {"line": "Ga 2p", "atom": "Ga16", "which": "the Ga whose bonds the defect changes most, or one of several such, which is on or near a site of its own, 2.2 Å from the nearest part of the defect", "neighbours_in_r²SCAN": "5 O at 1.95 to 2.12 Å and 1 S at 2.23 Å", "Bader_charge_in_r²SCAN_e": 1.84, "against": "the line of Ga on the same kind of site in the perfect crystal", "shift_eV": {"r²SCAN": -0.95, "HSE06": -0.97, "PBEsol": -0.93}, "shift_from_the_mean_line_of_all_its_sites_eV": {"r²SCAN": -0.99, "HSE06": -1.01, "PBEsol": -1.0}, "agreement_between_methods": "The three methods agree on the sign. They span 0.04 eV, or 4% of their mean size.", "parts_in_r²SCAN_eV": {"initial_state": -0.69, "screening": -0.26}, "alignment_and_images_included_in_r²SCAN_eV": -0.73, "reference_sites_in_r²SCAN": [{"share": 0.5, "neighbours": "4 O at 1.84 to 1.87 Å", "Bader_charge_e": 1.91, "shift_from_the_mean_eV": 0.04}, {"is_this_atom's": true, "share": 0.5, "neighbours": "6 O at 1.94 to 2.08 Å", "Bader_charge_e": 2.0, "shift_from_the_mean_eV": -0.04}]}, {"line": "O 1s", "atom": "O14", "which": "the O whose bonds the defect changes most, or one of several such, which is on or near a site of its own, 2.0 Å from the nearest part of the defect", "neighbours_in_r²SCAN": "3 Ga at 1.89 to 1.93 Å", "Bader_charge_in_r²SCAN_e": -1.27, "against": "the line of O on the same kind of site in the perfect crystal", "shift_eV": {"r²SCAN": -2.01, "HSE06": -2.03, "PBEsol": -1.93}, "shift_from_the_mean_line_of_all_its_sites_eV": {"r²SCAN": -1.91, "HSE06": -1.93, "PBEsol": -1.82}, "agreement_between_methods": "The three methods agree on the sign. They span 0.10 eV, or 5% of their mean size.", "parts_in_r²SCAN_eV": {"initial_state": -2.09, "screening": 0.08}, "alignment_and_images_included_in_r²SCAN_eV": -0.73, "reference_sites_in_r²SCAN": [{"is_this_atom's": true, "share": 0.33, "neighbours": "4 Ga at 1.87 to 2.08 Å", "Bader_charge_e": -1.31, "shift_from_the_mean_eV": 0.1}, {"share": 0.33, "neighbours": "3 Ga at 1.84 to 1.94 Å", "Bader_charge_e": -1.3, "shift_from_the_mean_eV": 0.12}, {"share": 0.33, "neighbours": "3 Ga at 1.84 to 1.94 Å", "Bader_charge_e": -1.3, "shift_from_the_mean_eV": -0.22}]}], "structure_in_r²SCAN": {"shape": "One Ga lies between the sites, with 6 O at 1.88 to 2.18 Å. One Ga lies between the sites, with 6 O at 1.92 to 2.05 Å. One S lies 0.41 Å from a 3-fold site of O, with 2 Ga at 2.23 Å and 1 O at 2.88 Å. A 4-fold site of Ga is empty, 2.05 Å from the Ga, 1.88 Å from the Ga and 5.29 Å from the S. A 4-fold site of Ga is empty, 4.69 Å from the Ga, 1.73 Å from the Ga and 1.69 Å from the S. A 4-fold site of Ga is empty, 1.58 Å from the Ga and 4.54 Å from the Ga. The empty site of Ga is of kind 1 of 2, which has 4 O at 1.84 to 1.87 Å in the perfect crystal. The empty site of Ga is of kind 1 of 2, which has 4 O at 1.84 to 1.87 Å in the perfect crystal. The empty site of Ga is of kind 1 of 2, which has 4 O at 1.84 to 1.87 Å in the perfect crystal. The site of O that holds S is of kind 3 of 3, which has 3 Ga at 1.84 to 1.94 Å in the perfect crystal.", "largest_force_eV_per_Å": 0.02, "triplet_above_the_closed_shell_at_this_structure_and_k_point_eV": 2.71, "nearest_and_most_shifted_atoms": {"columns": "atom, x, y and z (Å from the defect's middle), Bader charge (e), and initial-state shift (eV; Ga 2p, O 1s and S 2p) from its own site in the perfect crystal, or for one of the defect's own atoms from its reference", "rows": ["Ga1 -0.098 -0.024 2.394 +1.96 -1.42", "Ga2 0.704 0.007 -0.695 +2.00 -0.97", "S3 -0.729 0.032 -3.794 -0.98 -1.90", "O4 0.360 -1.363 0.781 -1.32 -0.77", "O5 0.357 1.357 0.768 -1.32 -0.78", "O6 -1.822 -0.004 1.644 -1.29 -1.48", "O7 -0.276 1.473 3.567 -1.30 -1.45", "O8 1.781 -0.019 2.871 -1.29 -1.53", "O9 -0.267 -1.512 3.598 -1.30 -1.38", "O10 1.104 -1.489 -1.833 -1.30 -1.23", "O11 1.098 1.509 -1.839 -1.30 -1.26", "O12 2.735 -0.001 -0.402 -1.33 -1.50", "O13 -1.298 -0.004 -0.877 -1.33 -1.45", "O14 -2.757 -0.001 4.771 -1.27 -2.09", "Ga15 -0.075 -1.545 -5.226 +1.84 -0.65", "Ga16 -0.076 1.576 -5.263 +1.84 -0.69"]}, "references": {"S_O(0)": "One S lies 0.43 Å from a 3-fold site of O, with 3 Ga at 2.18 to 2.28 Å. The site of O that holds S is of kind 3 of 3, which has 3 Ga at 1.84 to 1.94 Å in the perfect crystal."}, "primitive_cell_Å": ["0.0000 3.0398 0.0000", "-1.3888 0.0000 5.6410", "6.1283 -1.5199 0.0022"], "supercell_matrix": [[-2, -2, -1], [-4, 1, 0], [1, -1, -2]], "nearest_image_Å": 12.6}, "run_times": ["r²SCAN relaxation in VASP, with core levels and a triplet's single point, 2 runs (169 to 170 atoms): 1,084 to 1,319 s each on 16 vCPUs (AMD EPYC).", "r²SCAN relaxation of the perfect cell in VASP, with core levels (170 atoms): 1,010 s on 16 vCPUs (AMD EPYC).", "r²SCAN single point in VASP, and its Bader charges in critic2, 3 runs (169 to 170 atoms): 579 to 614 s each on 16 vCPUs (AMD EPYC).", "r²SCAN single points without a core hole and with each, in VASP, from a semilocal warm-up, 4 runs (169 to 170 atoms): 945 to 2,180 s each on 16 vCPUs (AMD EPYC, Intel Xeon).", "HSE06 single point without a core hole, in VASP, from a semilocal warm-up, 3 runs (169 to 170 atoms): 2,408 to 3,907 s each on 16 vCPUs (AMD EPYC).", "HSE06 single point with a core hole, in VASP, from a semilocal warm-up, 9 runs (169 to 170 atoms): 2,048 to 2,834 s each on 16 vCPUs (AMD EPYC, Intel Xeon).", "PBEsol single points without a core hole and with each, in VASP, from a semilocal warm-up, 4 runs (169 to 170 atoms): 679 to 1,067 s each on 16 vCPUs (AMD EPYC).", "PBEsol single point without a core hole, in VASP, from a semilocal warm-up (170 atoms): 371 s on 16 vCPUs (AMD EPYC)."]}